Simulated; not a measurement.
{"formula": "Rb3CeSc3Se8", "space_group": "R-3m", "property": "Bader charges", "method": {"name": "r²SCAN+rVV10, with Bader's analysis of the density", "program": "our DFT code", "known_error": "In our tests on over 100 crystals, our DFT code's and VASP's mean charges of an element differed by 0.01 e in the median, and by about 0.3 e at most, in perchlorates, where our DFT code's match a calculation with all the electrons."}, "notes": ["Sites are numbered by element in the order of the structure's list, and are given only where an element's atoms differ by 0.05 e or more.", "A Bader charge is not an oxidation state: in a salt it's usually smaller, and in an alloy it also counts how the atoms share the space.", "Our own script averages the atoms' charges, and gives any maximum of the density on a bond between two like atoms of a non-metal or metalloid to those atoms.", "The remaining notes are on the crystal's structure and ground state.", "r²SCAN leaves the 4f electron of trivalent Ce at the Fermi level, which can make an insulator a metal. A partly filled 4f shell has several states in r²SCAN, and a calculation can end in one that is up to 0.1 eV per atom above the lowest."], "caution": "The crystal's structure or ground state is in some doubt; see the notes after the results.", "values": {"mean_charges_e": {"Rb": 0.8, "Ce": 1.84, "Sc": 1.82, "Se": -1.21}, "charges_of_unlike_sites_e": {"Se1": -1.3, "Se2": -1.18}, "mean_basin_volumes_Å3": {"Rb": 28.3, "Ce": 19.2, "Sc": 10.9, "Se": 36.7}}, "structure": {"cell": {"a": 7.999, "c": 23.849}, "sites": [["Rb", "9d", 0.5, 0, 0.5], ["Ce", "3a", 0, 0, 0], ["Sc", "9e", 0.5, 0, 0], ["Se", "6c", 0, 0, 0.2713], ["Se", "18h", 0.1598, 0.8402, 0.6029]], "relaxed_in": "r²SCAN+rVV10", "starting_structure": "a calculated one from the Alexandria database"}, "ground_state": {"method": "r²SCAN+rVV10", "program": "our DFT code", "energy_above_hull_meV_per_atom": 16, "magnetic_order": "none"}, "notes_on_the_results": {"notes": ["The basins leave out 2% of the cell, where the density is under 0.001 electrons per bohr³.", "The remaining notes are on the crystal's structure and ground state.", "At its size, the gap in r²SCAN+rVV10 is typically 20 to 40% too narrow, by our tests, and can be under half the real one.", "Its Ce comes out tetravalent, with no moment, which is doubtful in a compound without N, O, F or Cl: in our tests Ce was trivalent in all 30 such compounds that had a gap and a measured structure, though most of their formulas ask for that. So the real crystal, if it exists, may have moments on Ce, and then a narrower gap or none, whatever the method's usual error."]}, "run_times": {"this_property": ["Our DFT code, r²SCAN+rVV10 single point with Bader charges (15 atoms, 108 k-points): 76 s on 4 vCPUs (Intel Xeon)."]}}